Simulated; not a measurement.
{"formula": "TlAgPuCl6", "space_group": "P-31c", "property": "magnetic ground state among collinear orders", "method": {"name": "r²SCAN+rVV10", "program": "dft", "known_error": "On compounds of Ce, Yb and the actinides in our tests, it told rightly whether a magnet has a net moment or is an antiferromagnet in 29 of 41, and gave moments to 30 of 43 that have no magnetic order."}, "notes": ["The moments are spins alone, and a site's is that within a sphere whose radius is about 0.4 of its atom's shortest bond.", "The values with spin–orbit coupling rest on a further run, with no atom moved and the spins started along c. All the others leave it out. A small change in an actinide's spin doesn't show that the coupling matters little.", "A partly filled 5f shell has several states in r²SCAN, and a calculation can end in one that is up to 0.1 eV per atom above the lowest, with another gap and another ranking of the magnetic orders.", "The moments on plutonium are the spins alone, without the orbital moment, which opposes the spin and is usually as large or larger. The real moments on plutonium, and their order, may be quite different, or they may vanish.", "r²SCAN puts the filled 5f levels of plutonium too high and the empty ones too low, so the real gap may be much wider than r²SCAN's, as it was by 1.5 to 2 eV in our tests of three dioxides."], "caution": "Some of these results are doubtful; see the notes after them.", "values": {"magnetic_order": "antiferromagnetic", "kind_of_order_is_decided_in_this_method": false, "net_moment_μB_per_formula_unit": 0.0, "site_moments_μB": {"Pu": [3.91, -3.91]}, "with_spin_orbit": {"sizes_of_spin_moments_μB": {"Pu": 3.7}}, "without_it_on_the_same_k_points": {"sizes_of_spin_moments_μB": {"Pu": 3.91}}, "list_of_orders_from_another_structure_or_filling": [{"order": "spins opposed in 2/3 of the Pu–Pu pairs at 6.89 Å and 1/3 at 7.77 Å", "energy_meV_per_magnetic_atom": -198}, {"order": "spins opposed in 2/3 of the Pu–Pu pairs at 6.89 Å and 2/3 at 7.77 Å", "energy_meV_per_magnetic_atom": -198}, {"order": "spins opposed in 2/3 of the Pu–Pu pairs at 6.89 Å and half at 7.77 Å", "energy_meV_per_magnetic_atom": -194}, {"order": "the ground state's order (spins opposed in none of the Pu–Pu pairs at 6.89 Å and all at 7.77 Å)", "energy_meV_per_magnetic_atom": -2.1}, {"order": "parallel spins", "energy_meV_per_magnetic_atom": 0}]}, "structure": {"cell": {"a": 6.878, "c": 13.434}, "sites": [["Tl", "2b", 0, 0, 0], ["Ag", "2c", "1/3", "2/3", 0.25], ["Pu", "2d", "2/3", "1/3", 0.25], ["Cl", "12i", 0.0124, 0.3704, 0.6368]], "relaxed_in": "r²SCAN+rVV10", "starting_structure": "a calculated one from the Alexandria database"}, "ground_state": {"method": "r²SCAN+rVV10", "program": "dft", "energy_above_hull_meV_per_atom": 32}, "notes_on_the_results": {"notes": ["By their coarse meshes of k-points, the list's energies can be several meV off.", "The magnetic order is undecided, since the lowest states are too close to rank with confidence. One of them has a net moment of 4.0 μB per formula unit, and the values are for another. Spins are parallel out to 6.88 Å, and opposed in all of the Pu–Pu pairs at 7.80 Å and in all at 10.40 Å. The spins form alternating (001) layers, 6.7 Å apart. With its spins parallel, the net moment is 4.00 μB per formula unit, which counts the spin outside the spheres too.", "This is the lowest state found from six collinear starts. The list's distances and energies, per Pu, are from rougher runs with fewer k-points, on the structure to which parallel spins first relaxed. With the two compared states relaxed and with the full k-points, this state lies 0.1 meV per Pu below parallel spins. The order that is lowest in the list ends 0.3 meV per Pu above this one. The list leaves out further states, from −1.1 up.", "Parallel spins gain 213 meV per Pu by a distortion that changes the crystal's symmetry, to which an opposed order led, and the comparison allows for that. Much of that gain may come from another filling of the f orbitals, and not from the atoms' moves.", "A distortion to a lower symmetry strains the crystal by up to 1.7% and shifts atoms by up to 0.05 Å, which is averaged out in the structure that is given.", "The list is from before parallel spins gained 213 meV per Pu, so its differences hold much of that gain, and aren't couplings of the spins."]}}